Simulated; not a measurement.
{"formula": "La0.5Sr0.5Rh2Ge2", "space_group": "I4/mmm", "property": "random alloy", "of": {"alloy": "La1-xSrxRh2Ge2", "x": 0.5}, "method": {"name": "r²SCAN on a special quasirandom cell of 80 atoms, at 0 K and without the entropy of mixing", "program": "The DFT code, and icet 4.0 for the arrangement", "known_error": "We have no test on such alloys, and in our tests on eight alloys of two metals, the mixing energy missed the measured or fitted one by 17 meV per atom on average, and by 48 in Cu–Au."}, "notes": ["Neither end member was found to have moments, and the cell was calculated without spin.", "The distances are means over each shared site's 16 nearest atoms.", "The formation energy is relative to double hcp La, fcc Sr (ferromagnetic in r²SCAN, unlike the real metal; the moments lower that metal by about 8 meV per Sr atom), fcc Rh and diamond Ge."], "values": {"mixing_energy_meV_per_atom": 2.9, "interaction_parameter_eV_per_shared_site": 0.059, "formation_energy_eV_per_atom": -0.906, "density_g_per_cm3": 8.18, "volume_Å3_per_atom": 18.85, "volume_above_vegards_law_percent": -0.2, "mean_nearest_neighbour_distances_Å": {"La–Rh": 3.4, "La–Ge": 3.27, "Sr–Rh": 3.41, "Sr–Ge": 3.29}}, "structure": {"cell": {"a": 4.189, "c": 10.742}, "sites": [[{"La": 0.5, "Sr": 0.5}, "2a", 0, 0, 0], ["Rh", "4d", 0, 0.5, 0.25], ["Ge", "4e", 0, 0, 0.3692]], "relaxed_in": "r²SCAN", "starting_structure": "one between the relaxed LaRh2Ge2 and SrRh2Ge2, both begun in the structure of LaRh2Ge2, which is a calculated one from the Materials Project"}, "ground_state": {"method": "r²SCAN", "program": "dft", "energy_above_hull_meV_per_atom": 3}, "notes_on_the_results": {"notes": ["The mixing energy takes the end members on the cell's own k-points, and would be 3.1 meV per atom with them on their usual meshes. In our tests on small cells of metals, the k-points left errors of up to 4 meV per atom in the mixing energy.", "The structure is the supercell's average, in LaRh2Ge2's symmetry, and the atoms lie up to 0.03 Å from its sites. A learned potential took the relaxation's first steps, and DFT finished it."]}, "run_times": {"this_property": ["r²SCAN single point, 12 runs: from 7 s (5 atoms, 400 k-points, light settings) to 14 s (10 atoms, 196 k-points, spin-polarised, light settings) on 4 vCPUs (AMD EPYC), summing to 2.1 min.", "r²SCAN relaxation, 2 runs (5 atoms): 15 s (400 k-points, 5 steps) and 22 s (972 k-points, 4 steps) on 4 vCPUs (AMD EPYC).", "r²SCAN single point with band energies (5 atoms, 512 k-points, bands at 210 k-points): 14 s on 4 vCPUs (AMD EPYC).", "The learned potential PET-MAD, first guess at the structure, which DFT may not use (5 atoms): 11 s on 4 vCPUs (AMD EPYC).", "r²SCAN single point, 7 runs (5 atoms): from 7 s (100 k-points, spin-polarised) to 25 s (1,152 k-points) on 4 vCPUs (AMD EPYC), summing to 91 s.", "r²SCAN single point (80 atoms, 72 k-points): 5.5 min on 16 vCPUs (AMD EPYC).", "r²SCAN relaxation (5 atoms, 400 k-points, 6 steps): 13 s on 4 vCPUs (AMD EPYC).", "r²SCAN relaxation (80 atoms, 36 k-points, 4 steps): 5.5 min on 16 vCPUs (AMD EPYC).", "r²SCAN single point with band energies (5 atoms, 512 k-points, bands at 187 k-points): 20 s on 4 vCPUs (AMD EPYC).", "The learned potential PET-MAD, relaxations of the shaken end members, with the choice of their supercell (80 atoms): 34 s on 4 vCPUs (AMD EPYC).", "icet and the learned potential PET-MAD, search for a special quasirandom structure, and its relaxation to start DFT from (80 atoms): 41 s on 4 vCPUs (AMD EPYC).", "Together these used 3.4 vCPU-hours.", "Its runs, timed or not, include those on its pure end members."]}}